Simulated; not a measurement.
{"material": "amorphous Si₆₄Sr₃₆ oxide", "family": "silicate glasses and oxynitrides", "design": {"base": "Si", "second": "Sr", "second_percent": 36, "third": null, "third_percent": 0, "fourth": null, "fourth_percent": 0, "nitrogen": 0}, "nominal_atomic_percent": {"O": 62.12, "Si": 24.24, "Sr": 13.64}, "method": "One cell of this glass, which learned potentials quenched from the melt and DFT then relaxed. One cell's values scatter about the glass's. Springs kept the hot anions from pairing. So fast a quench leaves more disorder than a real glass has, and the composition may really crystallise or unmix. VASP then calculated the cells in r²SCAN+rVV10 at one k-point, without spin. A cell counts as relaxed if no force is over 0.15 eV/Å. A learned potential proposes how the ions follow a strain or a field, and directions in which it slides are pinned. That can leave one cell's modulus a fifth too high. The moduli are Voigt's averages, an upper bound. Neighbours are counted within 1.32 times the cation's usual distance to its three nearest anions, and their means are over the cations. The mean bond length averages each kind of bond's median. The formation energy is from the elements' crystals and molecules, whose runs had their own cutoff and k-meshes, with no correction. The electrons' responses are plain r²SCAN's. The spectrum is of independent electrons on a finer mesh, with the empty bands raised by HSE06's shift. Tauc's line is fitted where α is 30,000 to 200,000 per cm, and no gap is given where it ends well below the cells' lowest transitions. The index is at 633 nm, from ε∞ in a finite field, with that spectrum's dispersion.", "check_against_measurements": {"summary": "Against measurements on dense films and bulk glasses of oxides and oxynitrides, this method's mean error, and its root-mean-square error in a change, were: density 1% low and 5% (45 cases); Young's modulus 18% low and 21% (29 cases); index 1% high and 3% (34 cases); dielectric constant κ 3% low and 37% (76 cases); Tauc gap 13% low and 23% (31 cases, and 1 with no value). Over amorphous materials of all sorts, they were 1% high and 2% for 50 bond lengths, and 1% high and 13% for 53 coordination numbers. No formation energy or thermal conductivity was compared.", "properties": {"density": {"bar": "met", "least_change_taken_as_resolved": "12%"}, "Young's modulus": {"bar": "missed, with an error in a change of 21% (23% among films), against a bar of 11% and 64% for predicting no change", "least_change_taken_as_resolved": "26%"}, "refractive index": {"bar": "missed, with an error in a change of 4.1% among films, against a bar of 3.5% and 19% for predicting no change", "least_change_taken_as_resolved": "7%"}, "dielectric constant κ": {"bar": "missed, with an error in a change of 37% (45% among films), against a bar of 15% and 90% for predicting no change", "least_change_taken_as_resolved": "57%"}, "Tauc gap": {"bar": "missed, with an error in a change of 23%, against a bar of 9% and 39% for predicting no change", "least_change_taken_as_resolved": "26%"}, "mean bond length": {"bar": "missed, with an error in a change of 2.7% among films, against a bar of 2% and 22% for predicting no change", "least_change_taken_as_resolved": "4%"}, "mean coordination number": {"bar": "missed, with an error in a change of 13% (15% among films), against a bar of 10% and 69% for predicting no change", "least_change_taken_as_resolved": "17%"}}}, "atoms_in_the_cell": {"O": 61, "Si": 24, "Sr": 13}, "density_g_per_cm3": 3.288, "youngs_modulus_gpa": 76.49, "mean_coordination": 5.135, "mean_bond_length_angstrom": 2.118, "formation_energy_ev_per_atom": -3.15, "bulk_modulus_gpa": 50.754, "shear_modulus_gpa": 30.625, "failures": [], "structure_from_the_learned_potential": {"cubic_cell_side_angstrom": 11.278, "positions_angstrom": {"O": [[9.009, 7.891, 2.584], [4.986, 0.64, 0.785], [4.359, 3.257, 4.81], [4.21, 2.976, 9.363], [1.117, 9.357, 5.594], [9.922, 1.857, 8.699], [9.342, 5.785, 7.683], [1.801, 7.545, 7.414], [3.916, 9.231, 5.643], [7.434, 1.091, 8.961], [8.965, 10.588, 2.103], [6.886, 6.654, 0.723], [1.386, 5.801, 9.468], [0.413, 4.974, 6.945], [2.433, 9.859, 3.419], [5.448, 5.208, 10.083], [6.107, 0.754, 5.526], [10.291, 9.98, 10.16], [7.994, 5.702, 9.909], [10.94, 2.95, 4.2], [0.754, 0.567, 2.814], [3.236, 2.126, 7.073], [11.243, 9.299, 2.658], [7.026, 3.254, 5.158], [2.624, 0.217, 5.424], [8.04, 3.587, 8.2], [0.861, 0.837, 7.246], [5.652, 7.592, 3.642], [10.798, 7.294, 6.027], [3.361, 8.068, 1.266], [3.872, 9.713, 10.505], [5.728, 5.511, 5.096], [1.771, 8.317, 10.309], [3.082, 10.995, 8.11], [9.439, 4.581, 2.552], [0.496, 5.278, 3.566], [6.16, 7.578, 9.561], [7.479, 1.3, 1.519], [10.014, 4.222, 9.833], [3.198, 6.375, 4.429], [0.961, 3.309, 8.884], [8.52, 1.568, 6.516], [9.289, 9.811, 4.543], [10.984, 9.17, 7.83], [0.602, 6.489, 0.619], [2.813, 3.268, 2.72], [8.508, 8.565, 8.722], [4.792, 5.287, 2.669], [6.993, 9.898, 10.504], [5.441, 2.785, 2.303], [1.766, 10.191, 0.884], [9.628, 5.135, 5.15], [2.874, 4.603, 7.657], [11.191, 1.952, 10.913], [3.929, 3.973, 0.529], [6.183, 2.819, 11.065], [6.441, 10.653, 3.082], [5.329, 3.831, 7.155], [8.263, 1.167, 4.004], [6.124, 9.564, 7.951], [10.604, 7.387, 9.805]], "Si": [[10.057, 8.794, 9.132], [4.95, 3.775, 10.586], [5.586, 3.933, 5.531], [7.386, 1.659, 5.315], [0.605, 8.297, 6.75], [10.424, 4.442, 3.831], [0.819, 6.991, 10.411], [8.822, 4.82, 8.863], [4.715, 6.329, 3.99], [1.187, 10.385, 2.42], [2.425, 0.697, 7.016], [2.591, 9.858, 5.072], [6.982, 8.986, 9.178], [9.596, 9.308, 3.064], [10.36, 5.807, 6.431], [4.178, 3.871, 2.161], [6.578, 6.307, 10.481], [7.757, 0.215, 2.764], [2.781, 9.041, 0.162], [1.371, 4.764, 8.266], [5.978, 1.819, 1.084], [10.872, 2.822, 9.62], [8.388, 1.986, 8.099], [3.935, 3.367, 7.804]], "Sr": [[1.022, 11.103, 9.568], [2.117, 4.192, 4.986], [5.717, 8.923, 1.334], [6.387, 9.542, 5.39], [0.635, 2.748, 1.872], [4.329, 1.035, 3.761], [1.592, 7.199, 2.772], [5.181, 0.255, 9.526], [8.775, 0.294, 10.884], [7.606, 5.995, 3.393], [10.71, 0.637, 5.159], [9.486, 6.307, 0.736], [3.804, 8.533, 8.168]]}}, "structure_relaxed_by_dft": {"cubic_cell_side_angstrom": 11.209, "positions_angstrom": {"O": [[8.936, 7.806, 2.56], [4.915, 0.737, 0.749], [4.338, 3.271, 4.804], [4.159, 2.966, 9.338], [1.123, 9.284, 5.536], [9.854, 1.827, 8.651], [9.253, 5.783, 7.629], [1.782, 7.458, 7.368], [3.924, 9.152, 5.602], [7.364, 1.076, 8.907], [8.899, 10.504, 2.071], [6.808, 6.593, 0.742], [1.422, 5.729, 9.42], [0.381, 4.926, 6.898], [2.442, 9.791, 3.373], [5.351, 5.229, 9.987], [6.062, 0.8, 5.471], [10.249, 9.896, 10.13], [7.93, 5.655, 9.869], [10.865, 2.903, 4.205], [0.746, 0.568, 2.789], [3.28, 2.057, 7.051], [11.168, 9.227, 2.654], [7.01, 3.291, 5.103], [2.619, 0.204, 5.381], [7.983, 3.567, 8.14], [0.852, 0.845, 7.204], [5.615, 7.593, 3.651], [10.723, 7.25, 5.955], [3.345, 7.97, 1.267], [3.895, 9.63, 10.456], [5.677, 5.537, 5.138], [1.776, 8.25, 10.229], [3.045, 10.854, 8.048], [9.341, 4.487, 2.518], [0.461, 5.222, 3.514], [6.128, 7.559, 9.503], [7.442, 1.31, 1.483], [9.976, 4.201, 9.756], [3.143, 6.372, 4.467], [0.981, 3.258, 8.806], [8.474, 1.559, 6.463], [9.173, 9.737, 4.515], [10.929, 9.124, 7.77], [0.601, 6.426, 0.621], [2.799, 3.23, 2.735], [8.462, 8.527, 8.649], [4.744, 5.293, 2.713], [6.976, 9.854, 10.468], [5.443, 2.818, 2.319], [1.754, 10.106, 0.861], [9.531, 5.087, 5.106], [2.866, 4.554, 7.557], [11.143, 1.917, 10.847], [3.895, 3.996, 0.562], [6.186, 2.913, 11.017], [6.371, 10.625, 3.05], [5.343, 3.794, 7.149], [8.228, 1.186, 3.952], [6.089, 9.549, 7.903], [10.549, 7.307, 9.716]], "Si": [[10.01, 8.733, 9.073], [4.9, 3.797, 10.535], [5.568, 3.944, 5.527], [7.354, 1.69, 5.257], [0.603, 8.235, 6.694], [10.325, 4.376, 3.802], [0.827, 6.922, 10.34], [8.764, 4.798, 8.805], [4.663, 6.348, 4.027], [1.18, 10.314, 2.395], [2.413, 0.665, 6.974], [2.601, 9.779, 5.025], [6.95, 8.963, 9.126], [9.517, 9.226, 3.04], [10.268, 5.77, 6.375], [4.154, 3.875, 2.19], [6.516, 6.279, 10.418], [7.709, 0.224, 2.727], [2.785, 8.953, 0.16], [1.373, 4.722, 8.193], [5.956, 1.873, 1.069], [10.824, 2.789, 9.55], [8.325, 1.968, 8.045], [3.932, 3.329, 7.762]], "Sr": [[1.049, 11.006, 9.552], [2.082, 4.162, 4.96], [5.695, 8.857, 1.338], [6.399, 9.512, 5.367], [0.634, 2.748, 1.851], [4.292, 1.048, 3.728], [1.577, 7.14, 2.768], [5.123, 0.262, 9.449], [8.75, 0.313, 10.81], [7.499, 5.909, 3.333], [10.639, 0.607, 5.141], [9.431, 6.222, 0.735], [3.811, 8.427, 8.099]]}}, "run_times": ["melt and quench on the learned potential PET-MAD-S 1.6 (with VASP's single points, to correct its pressure), 6 runs (98 to 100 atoms): 4,868 to 7,046 s each on 4 vCPUs (AMD EPYC, Intel Xeon).", "r²SCAN+rVV10 relaxation in VASP, 6 runs (98 to 100 atoms): 543 to 2,410 s each on 16 vCPUs (AMD EPYC).", "r²SCAN response to a field in VASP, 4 runs (98 to 100 atoms): 897 to 1,980 s each on 16 vCPUs (AMD EPYC, Intel Xeon).", "r²SCAN+rVV10 force constants in VASP, 4 runs (98 to 100 atoms): 424 to 610 s each on 16 vCPUs (AMD EPYC, Intel Xeon).", "r²SCAN+rVV10 elastic constants in VASP, 6 runs (98 to 100 atoms): 930 to 1,606 s each on 16 vCPUs (AMD EPYC, Intel Xeon).", "HSE06 levels in VASP, 4 runs (98 to 100 atoms): 177 to 322 s each on 16 vCPUs (AMD EPYC).", "r²SCAN optical spectrum in VASP, 4 runs (98 to 100 atoms): 414 to 1,134 s each on 16 vCPUs (AMD EPYC, Intel Xeon)."]}